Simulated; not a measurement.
{"formula": "Sr2InBiP", "space_group": "P2_1/m", "property": "plasma frequency and Fermi velocity", "method": {"name": "r²SCAN+rVV10", "program": "The DFT code and BoltzTraP2 26.3.1", "known_error": "In our tests on 28 metals, its plasma frequencies missed the measured ones by 13% in the median and were mostly too high, most of all in the magnets Fe and FeSn, at 1.7 and 2.6 times the measured."}, "notes": ["BoltzTraP2 interpolated the bands from 189 irreducible k-points. The sums over the Fermi surface are at 300 K, without spin–orbit coupling. The plasma frequency is Drude's, unscreened. All electrons are taken to have one mean free path λ, which isn't calculated. Correlations that make electrons heavier are left out."], "structure": {"cell": {"a": 7.984, "b": 4.477, "c": 9.778, "beta": 107.17}, "sites": [["Sr", "2e", 0.1958, 0.25, 0.4654], ["Sr", "2e", 0.207, 0.25, 0.8904], ["In", "2e", 0.4967, 0.25, 0.3001], ["Bi", "2e", 0.7413, 0.25, 0.8237], ["P", "2e", 0.8165, 0.25, 0.3198]], "relaxed_in": "r²SCAN+rVV10", "starting_structure": "a calculated one from the Alexandria database"}, "values": {"plasma_frequency_eV": 2.02, "rms_fermi_velocity_1e5_m_per_s": 3.52, "resistivity_times_mean_free_path_1e-16_ohm_m2": 45.4, "lowest_plasma_frequency_eV": 1.47, "highest_plasma_frequency_eV": 2.37, "resistivity_times_mean_free_path_along_best_axis_1e-16_ohm_m2": 32.7, "resistivity_times_mean_free_path_along_worst_axis_1e-16_ohm_m2": 80.0}, "ground_state": {"method": "r²SCAN+rVV10", "program": "dft", "energy_above_hull_meV_per_atom": 110, "magnetic_order": "none"}, "notes_on_the_results": {"notes": ["The plasma frequency is 2.37 eV at 18° from [101], 2.12 along b and 1.47 at 6° from [10−1], with a root mean square of 2.02. On their own k-mesh, these sums have 0.42 states per eV and atom at the Fermi level.", "The resistivity times λ is 32.7 × 10⁻¹⁶ Ω m² at 19° from [101], 43.6 along b and 80.0 at 7° from [10−1], with a harmonic mean of 45.4."]}, "run_times": {"this_property": ["r²SCAN+rVV10 single point with band energies, 3 runs (10 atoms, 144 k-points): from 13 s (bands at 189 k-points) to 20 s (bands at 320 k-points) on 16 vCPUs (AMD EPYC), summing to 47 s.", "BoltzTraP2, band interpolation and Boltzmann transport, 2 runs (10 atoms, 3 bands): 2 s (72 irreducible k-points) and 3 s (189 irreducible k-points) on 4 vCPUs (Intel Xeon).", "Together these used 13 vCPU-minutes."]}}